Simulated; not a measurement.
{"material": "amorphous Sn₇₅Ga₁₆In₉ oxide", "nominal_atomic_percent": {"Ga": 5.57, "In": 3.13, "O": 65.22, "Sn": 26.09}, "how_its_cells_were_made": "The learned potential PET-MAD-S 1.6 cooled 6 melts of about 100 atoms (starting temperature 3200 to 3600 K) at 71 to 80 K/ps, with its pressure corrected to DFT's, to 45% of their starting temperature, and then to 300 K in a few ps. VASP, in r²SCAN+rVV10 without spin, then relaxed each glass's atoms and volume at 0 K. Springs kept the hot anions from pairing. So fast a quench leaves more disorder than a real glass has, and the composition may really crystallise or unmix.", "cell": "Number 4 of 6. One cell's values scatter about the glass's.", "atoms_in_the_cell": {"Ga": 5, "In": 3, "O": 64, "Sn": 26}, "structure": {"method": "A learned potential's quench, last relaxed in r²SCAN+rVV10 by our DFT code.", "cubic_cell_side_angstrom": 10.916, "positions_angstrom": {"Ga": [[9.54, 5.84, 10.85], [7.66, 0.37, 2.85], [4.42, 1.52, 8.72], [2.45, 8.05, 3.95], [9.41, 1.92, 10.23]], "In": [[5.99, 8.7, 4.17], [9.4, 3.42, 1.96], [7.64, 5.86, 2.88]], "O": [[0.98, 4.41, 7.06], [7.23, 4.0, 1.93], [2.42, 8.97, 7.18], [5.28, 9.6, 6.27], [5.82, 1.92, 7.59], [8.09, 1.36, 6.47], [3.98, 2.37, 2.92], [7.85, 7.65, 8.14], [5.21, 3.2, 0.22], [4.7, 8.1, 9.21], [8.9, 0.05, 10.68], [7.65, 8.09, 5.34], [3.05, 5.57, 9.02], [10.5, 2.02, 0.85], [6.81, 4.44, 8.93], [8.19, 4.2, 6.59], [0.05, 5.29, 4.84], [2.1, 8.89, 9.9], [3.46, 3.08, 8.92], [5.31, 5.76, 10.9], [3.41, 0.21, 7.97], [9.48, 7.26, 3.23], [7.8, 6.25, 0.57], [10.52, 5.32, 1.46], [6.41, 0.61, 1.46], [2.18, 5.93, 3.59], [4.89, 0.63, 10.26], [0.74, 7.84, 4.89], [9.64, 10.33, 5.35], [1.16, 0.44, 6.74], [9.61, 2.0, 8.38], [9.71, 7.09, 6.48], [10.02, 7.94, 10.72], [2.74, 5.35, 1.02], [8.99, 3.83, 10.76], [2.73, 9.85, 4.23], [2.73, 2.72, 0.71], [6.71, 5.67, 4.81], [4.19, 8.47, 1.27], [0.9, 7.2, 8.17], [8.76, 9.8, 2.6], [7.46, 1.94, 9.92], [6.45, 7.54, 2.51], [2.91, 6.26, 6.52], [5.75, 6.82, 6.94], [4.38, 0.99, 5.47], [1.44, 8.03, 2.32], [6.45, 2.37, 4.85], [8.7, 1.8, 3.24], [6.82, 10.42, 8.29], [0.6, 10.24, 1.04], [9.7, 5.91, 9.07], [9.01, 4.43, 3.76], [2.99, 0.17, 1.3], [4.23, 7.63, 4.42], [4.76, 4.23, 6.45], [7.0, 9.0, 10.76], [10.22, 2.28, 5.55], [1.13, 0.99, 9.67], [10.42, 9.78, 8.23], [2.65, 3.02, 5.67], [1.12, 3.26, 3.17], [6.65, 10.64, 4.25], [4.38, 4.65, 3.84]], "Sn": [[1.53, 10.37, 8.54], [2.81, 4.19, 2.59], [9.56, 8.5, 4.81], [7.62, 2.86, 8.07], [1.36, 1.24, 0.68], [2.96, 4.27, 7.39], [6.27, 0.52, 6.12], [0.75, 6.37, 6.36], [0.32, 6.32, 3.01], [4.55, 2.88, 4.82], [10.05, 0.63, 6.85], [7.72, 6.26, 6.53], [2.4, 9.15, 0.97], [4.74, 5.97, 5.36], [9.64, 9.52, 0.89], [9.86, 7.83, 8.63], [3.73, 4.43, 10.53], [3.08, 10.5, 6.02], [0.79, 3.46, 5.14], [5.83, 7.59, 0.58], [4.57, 1.52, 1.19], [2.91, 7.52, 8.51], [8.35, 2.95, 4.9], [6.09, 8.61, 7.9], [6.93, 4.38, 10.91], [6.86, 0.03, 10.31]]}}, "density": {"method": "The volume that VASP's r²SCAN+rVV10 gave after the learned potential's quench.", "known_error": "It was 4% from the measured density (root mean square) in 45 oxide glasses and dense films.", "g_per_cm3": 6.13}, "thermal_conductivity": {"method": "Calculated by the harmonic theory of Allen and Feldman, in r²SCAN+rVV10 without spin, by our plane-wave PAW DFT code. That relaxed the cell's atoms again at its volume, to 0.003 eV/Å, and found its force constants by perturbation theory, at 500 eV and Γ. They were interpolated to 4×4×4 wavevectors, with the long-ranged forces of the Born charges. A mode's diffusivity sums its couplings to the others by the heat flux, and we gave that sum's delta function a Gaussian's standard deviation of 1.1 meV, which is four spacings of the lower half of the modes. The modes have Bose–Einstein statistics, and the structure is frozen at every temperature. Anharmonicity, the long free paths of sound waves, any electrons' heat and a film's interfaces are left out.", "known_error": "It usually reads low, and it failed its check on films. For about 55 bulk oxide glasses at room temperature, it gave a median 0.8 of the measured value, and 0.65 to 1.1 for eight in ten. About a quarter of those were measured as diffusivities, which we multiplied by our own heat capacities. For 19 oxide and nitride films the median was 0.8 too, but that range was 0.5 to 1.6, and it predicted the changes between one laboratory's films no better than assuming none. In–Zn and In–Ga–Zn oxides read 0.45 to 0.75, and no oxide of Hf or Zr could be checked. Other temperatures are nearly unchecked, and the cold values can be much lower still, as Si₃N₄'s was at 100 K.", "at_300_k_w_per_m_k": 0.742, "along_x_y_and_z_at_300_k_w_per_m_k": [0.772, 0.729, 0.726], "by_temperature_w_per_m_k": {"100 K": 0.407, "150 K": 0.54, "200 K": 0.632, "250 K": 0.696, "300 K": 0.742, "400 K": 0.799, "500 K": 0.831, "600 K": 0.85}}, "dielectric_response": {"method": "Perturbation theory in r²SCAN+rVV10 by our DFT code, on a shifted 2×2×2 mesh, with the ions' part from the harmonic modes at Γ. One soft mode can dominate that part in a cell.", "known_error": "These weren't themselves checked against measurements. In 356 oxide cells both constants were a median 2% above those of a method in VASP, whose static constant erred by about 25% against measured oxides. That one was 1.6 to 1.8 times too high for five of nine films with much La or Zr, and only 0.4 to 0.6 of the four highest measured constants, those of Nb₂O₅, SrTa₂O₆, LaLuO₃ and a bismuth borate.", "electronic_dielectric_constant": 4.07, "static_dielectric_constant": 13.9, "mean_born_charges_e": {"Ga": 3.07, "In": 3.28, "O": -2.03, "Sn": 4.03}}, "run_times": ["r²SCAN+rVV10 relaxation, perturbation theory with a field and Allen–Feldman sums in our DFT code (98 atoms): 602 s on 16 vCPUs (AMD EPYC)."]}